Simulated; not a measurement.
{"film": "amorphous In–Zn oxide (In:Zn = 2:1)", "defect": "one H in an oxygen vacancy", "method": "Plane-wave PAW DFT in VASP 6.6.1, with the potentials In_d, Ga_d_GW, Zn, O and H, at 450 eV, in a periodic amorphous cell of about 72 metal atoms, made self-consistent at the one k-point (¼, ¼, ¼). Each run begins with a rough one in PBEsol, which in a charged cell gives a BRMIX warning, as it starts from neutral atoms. Every run is a single point at a structure that r²SCAN relaxed in our DFT code, in a cell that a learned potential had quenched. A defect's structure is a minimum from a search about one site. It needn't be the lowest there, nor its charge the stable one. The cell has one defect for about 100 O, and a uniform background cancels any charge. Its O are matched to the perfect film's by the least movement, which also names any vacant site, and a distance from the defect is from the nearest of that site and its H. r²SCAN and LAK are meta-GGAs, and HSE06 is a screened hybrid. A hyperfine coupling, as ESR or ENDOR sees it, is between the cell's one unpaired electron and a nucleus, with the atoms at rest, scalar relativity and no spin–orbit coupling. It has an isotropic (Fermi contact) part and a dipolar one, and its principal values include both. The core's polarisation is included for O, and left out for the metals. The nuclear g-factors are 5.586 for ¹H, −0.758 for ¹⁷O, 1.231 for ¹¹⁵In, 1.344 for ⁶⁹Ga and 0.350 for ⁶⁷Zn, from PySCF's table. An atom's spin is that within its own sphere, so the atoms' spins add up to less than one, and H's small sphere holds only about 37% of a neutral H atom's. The spread is the share of the atoms over which the spin lies, by the participation ratio of their spins' sizes. The pattern's standard deviation is that in field of all the ESR lines together, resolved splittings included, from the couplings of all the cell's In, Ga and H, taken as those isotopes, over all directions, at a g of 2 and in a much greater field. It isn't one line's width, and where one nucleus gives most of it, ESR may see separate lines. In, Ga and Zn count as bonded to O within 2.65, 2.35 and 2.5 Å, and to H within 2.45, 2.2 and 2.25, and H to O within 1.3.", "film's_making": "The film is modelled by 8 cubic, periodic and stoichiometric cells of 168 atoms, with no surface and no hydrogen of their own. A learned potential cooled each from a melt, at 30 K/ps from 1,900 to 700 K, at no pressure. Most compositions were cooled more slowly, but those like this one then tend to crystallise. r²SCAN relaxed the cells to zero pressure, though a cube keeps a shear stress of about 1 GPa, and aged them: it put a vacancy (neutral, and +2) or a proton at each O, or a hydride beside each metal atom, relaxed, undid that and relaxed again, and kept any form that was over 0.04 eV lower with no O–O or metal–metal bond. A wider search can still find lower ones. A sputtered or ALD film isn't made so, and its structure may differ.", "known_errors": "Such a form is almost never the stable one, and many sites have none. Of about 2,100, 99% lay over the mean of the two neighbouring charges in HSE06, and a neutral H atom by 1.7 to 3.2 eV. In eight small radicals in r²SCAN, each element's largest principal values were on average within 3% of those of PySCF with all electrons. In another, whose spin lies in a p orbital of O, r²SCAN's isotropic part there was 50% too large, and HSE06's 4%. At a Zn with spin in its d shell, the core's term that is left out can exceed the isotropic coupling. In six defects' cells in r²SCAN, four k-points moved the largest isotropic coupling by at most 3%, though in three the gap closed, so a larger cell, which wasn't tried, might not hold the electron so. LAK's and HSE06's values are at r²SCAN's structure, and would differ at their own. No second code has repeated a film.", "lab_check": "Against the largest principal values at ten nuclei, of interstitial Zn in ZnSe, H in CaF₂, muonium in MgO and the radicals ZnH, GaO and InO, HSE06's median miss was 5%, with eight within 30%, which passes our bars of 15% and three quarters. r²SCAN's was 5%, and LAK's 6%. But the only Ga and In among them, in GaO and InO, were 46 and 68% too small in HSE06, 30 and 44% in r²SCAN, and 10 and 12% in LAK. We found no measured coupling of a vacancy, or in a film.", "series": "Hyperfine couplings: single H atoms in oxygen vacancies in amorphous In–Zn oxide (In:Zn = 2:1)", "cell": {"name": "cell 5, site 141", "atoms_with_no_defect": "In48 Zn24 O96", "side_Å": 12.98, "film's_density_g/cm³": 6.48}, "charge": "0", "hydrogen_is": "H on metal", "metals_about_the_vacant_site_in_the_perfect_film": "In2Zn2", "atoms_within_4_Å_of_the_defect_or_described_below,_by_their_numbers_in_this_cell,_xyz_in_Å": "the vacant site: -0.50 -0.19 0.77; H 167: 0.00 0.00 0.00; Zn 67: -1.42 0.13 -0.76; Zn 54: 0.95 -1.35 -0.18; O 144: -2.04 1.19 0.94; In 13: -2.28 -0.61 2.43; O 153: 2.30 -0.24 -1.08; O 78: -0.46 -0.43 3.43; O 141: 1.25 -2.12 1.61; In 45: 0.78 1.13 2.90; O 84: -2.32 -1.60 -0.89; O 119: 2.35 0.42 1.85; In 42: -0.83 2.90 0.61; O 163: -2.18 1.44 -1.97; O 114: -0.36 -0.41 -3.28; O 95: 0.35 -3.17 -0.95; In 9: 3.32 1.13 0.15; In 24: 1.73 0.08 -3.21; O 145: 0.45 3.09 2.24; O 105: -4.16 -0.69 1.59; Zn 57: 0.98 -1.90 3.81; O 136: -2.90 1.15 3.45; O 134: -1.45 -3.95 1.19; O 160: 1.22 2.14 -3.12; Zn 51: 1.28 3.41 -1.66; In 11: 4.21 4.36 -1.14; Zn 55: -3.12 6.00 -0.07; O 72: -2.03 4.39 -0.13", "about_this_form": ["This form is a separate and much higher structure, and not the next lower charge's form with one electron fewer.", "In r²SCAN this form's highest filled level lies over the conduction edge or within 0.3 eV of it, so in a larger cell the band may take its electrons."], "electrons": "one more than O²⁻, OH⁻, H⁻ and H₂ need", "spin's_spread": {"r²SCAN": 0.046, "LAK": 0.042, "HSE06": 0.035}, "atom_with_the_most_spin_in_its_sphere": {"r²SCAN": "In 42", "LAK": "In 42", "HSE06": "In 42"}, "nuclei,_which_are_any_H_and_the_atoms_with_the_most_spin_or_contact_density": [{"nucleus": "¹H of atom 167", "neighbours_(and_how_many_O_each_metal_has)": "Zn at 1.61 Å (3 O), Zn at 1.66 Å (3 O); nearest O at 2.54 and 2.55 Å", "spin_in_s,_p_and_d": {"r²SCAN": "0.009 0.000 0.000", "LAK": "0.009 0.000 0.000", "HSE06": "0.008 0.000 0.000"}, "isotropic_coupling_MHz": {"r²SCAN": 37.7, "LAK": 36.2, "HSE06": 30.1}, "principal_values_MHz": {"r²SCAN": [35.6, 35.9, 41.6], "LAK": [34.0, 34.3, 40.2], "HSE06": [27.7, 27.9, 34.7]}}, {"nucleus": "¹¹⁵In of atom 42", "neighbours": "O at 2.05, 2.08 and 2.13 Å; nearest metal Zn at 3.13 Å", "from_the_defect_Å": 3.08, "in_the_perfect_film": "O at 2.08, 2.14, 2.17, 2.23, 2.30 and 2.32 Å; nearest metal In at 3.06 Å", "moved_from_there_Å": 1.65, "spin_in_s,_p_and_d": {"r²SCAN": "0.123 0.070 0.007", "LAK": "0.135 0.080 0.003", "HSE06": "0.150 0.071 0.010"}, "isotropic_coupling_MHz": {"r²SCAN": 3968, "LAK": 4256, "HSE06": 4295}, "principal_values_MHz": {"r²SCAN": [3889, 3891, 4124], "LAK": [4165, 4168, 4437], "HSE06": [4207, 4209, 4468]}}, {"nucleus": "¹⁷O of atom 145", "neighbours_(and_how_many_O_each_metal_has)": "Zn at 2.00 Å (4 O), In at 2.08 Å (3 O), In at 2.10 Å (4 O)", "from_the_defect_Å": 3.73, "in_the_perfect_film": "Zn at 1.93 Å (4 O), In at 2.05 Å (5 O), In at 2.23 Å (6 O)", "moved_from_there_Å": 0.65, "spin_in_s,_p_and_d": {"r²SCAN": "0.008 0.076 0.000", "LAK": "0.008 0.083 0.000", "HSE06": "0.009 0.079 0.000"}, "isotropic_coupling_MHz": {"r²SCAN": -72, "LAK": -74, "HSE06": -75}, "principal_values_MHz": {"r²SCAN": [-57, -57, -102], "LAK": [-59, -59, -103], "HSE06": [-59, -59, -107]}}, {"nucleus": "¹⁷O of atom 72", "neighbours_(and_how_many_O_each_metal_has)": "Zn at 1.94 Å (4 O), In at 2.05 Å (3 O), In at 2.14 Å (5 O)", "from_the_defect_Å": 4.84, "in_the_perfect_film": "Zn at 1.93 Å (4 O), In at 2.12 Å (5 O), In at 2.17 Å (6 O), In at 2.28 Å (6 O)", "moved_from_there_Å": 0.52, "spin_in_s,_p_and_d": {"r²SCAN": "0.007 0.058 0.000", "LAK": "0.007 0.062 0.000", "HSE06": "0.008 0.060 0.000"}, "isotropic_coupling_MHz": {"r²SCAN": -62.0, "LAK": -62.8, "HSE06": -68.0}, "principal_values_MHz": {"r²SCAN": [-50.2, -50.6, -85.2], "LAK": [-51.1, -51.9, -85.4], "HSE06": [-55.5, -55.8, -92.8]}}, {"nucleus": "⁶⁷Zn of atom 51", "neighbours": "O at 1.94, 2.02, 2.06 and 2.10 Å; nearest metal Zn at 2.93 Å", "from_the_defect_Å": 4.0, "in_the_perfect_film": "O at 1.91, 2.01, 2.06 and 2.06 Å; nearest metal Zn at 2.93 Å", "moved_from_there_Å": 0.19, "spin_in_s,_p_and_d": {"r²SCAN": "0.007 0.013 0.011", "LAK": "0.005 0.013 0.012", "HSE06": "0.008 0.014 0.009"}, "isotropic_coupling_MHz": {"r²SCAN": 28.3, "LAK": 21.1, "HSE06": 32.0}, "principal_values_MHz": {"r²SCAN": [23.8, 25.4, 35.7], "LAK": [16.0, 17.7, 29.5], "HSE06": [27.6, 29.1, 39.4]}}, {"nucleus": "⁶⁷Zn of atom 55", "neighbours": "O at 1.94, 1.95, 1.99 and 2.00 Å; nearest metal Zn at 2.78 Å", "from_the_defect_Å": 6.76, "in_the_perfect_film": "O at 1.93, 1.99, 2.00 and 2.01 Å; nearest metal Zn at 2.79 Å", "moved_from_there_Å": 0.24, "spin_in_s,_p_and_d": {"r²SCAN": "0.005 0.005 0.003", "LAK": "0.005 0.005 0.003", "HSE06": "0.005 0.005 0.002"}, "isotropic_coupling_MHz": {"r²SCAN": 22.5, "LAK": 20.7, "HSE06": 21.6}, "principal_values_MHz": {"r²SCAN": [21.0, 21.5, 25.1], "LAK": [19.1, 19.6, 23.3], "HSE06": [20.2, 20.6, 24.0]}}, {"nucleus": "¹¹⁵In of atom 11", "neighbours": "O at 2.09, 2.12, 2.19, 2.21, 2.26 and 2.52 Å; nearest metal Zn at 3.13 Å", "from_the_defect_Å": 6.17, "in_the_perfect_film": "O at 2.06, 2.08, 2.16, 2.23 and 2.35 Å; nearest metal Zn at 3.15 Å", "moved_from_there_Å": 0.24, "spin_in_s,_p_and_d": {"r²SCAN": "0.003 0.001 0.000", "LAK": "0.002 0.001 0.000", "HSE06": "0.002 0.001 0.000"}, "isotropic_coupling_MHz": {"r²SCAN": 81.0, "LAK": 59.8, "HSE06": 65.2}, "principal_values_MHz": {"r²SCAN": [79.6, 79.8, 83.5], "LAK": [58.4, 58.6, 62.6], "HSE06": [63.8, 64.0, 67.8]}}], "ESR_pattern's_standard_deviation_mT": {"whole": {"r²SCAN": 407.6, "LAK": 437.1, "HSE06": 441.1}, "without_the_nucleus_that_adds_most": {"r²SCAN": 16.6, "LAK": 11.2, "HSE06": 12.8}}, "run_times": ["r²SCAN single point with spin, and hyperfine couplings, in VASP (168 atoms): 2,161 s on 16 vCPUs (AMD EPYC).", "LAK single point with spin, and hyperfine couplings, in VASP (168 atoms): 2,659 s on 16 vCPUs (Intel Xeon).", "HSE06 single point with spin, and hyperfine couplings, in VASP (168 atoms): 3,072 s on 32 vCPUs (AMD EPYC)."]}